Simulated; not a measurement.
{"formula": "C15H15MnN4O5", "space_group": "P-1", "property": "band gap", "method": {"name": "HSE06, without phonons or spin–orbit coupling, but for the values that name the coupling", "program": "dft", "known_error": "In our tests on crystals of molecules or rare-gas atoms, HSE06's gap was 2 to 4.6 eV narrower than our G₀W₀'s and 3.8 narrower than one measured band gap, though 0.3 above one edge of absorption."}, "notes": ["HSE06's band edges were sought on its k-mesh, at points where the ground state's bands lie at or near their edges, and where its own levels pointed to a narrower gap. So a place that symmetry doesn't fix is usually taken from those bands, and is only rough.", "Coordinates of k are in the reciprocal axes of the conventional cell."], "values": {"band_gap_eV": 4.67, "gap_type": "indirect, but nearly direct", "valence_top_at": "zone-boundary point k = (0.5, 0, 0)", "conduction_bottom_at": "zone-boundary point k = (0.5, −0.5, 0)", "least_direct_gap_eV": 4.7, "least_direct_gap_at": "near k = (0.43, −0.41, 0.14)", "band_gap_with_spin_orbit_eV": 4.67}, "structure": {"cell": {"a": 8.017, "b": 10.202, "c": 10.596, "alpha": 103.88, "beta": 111.47, "gamma": 92.39}, "sites": [["Mn", "2i", 0.2116, 0.1582, 0.2842], ["C", "2i", 0.0226, 0.3866, 0.1692], ["C", "2i", 0.0423, 0.6759, 0.3527], ["C", "2i", 0.1392, 0.5668, 0.4048], ["C", "2i", 0.1475, 0.3315, 0.0918], ["C", "2i", 0.1868, 0.1059, 0.4243], ["C", "2i", 0.1866, 0.9838, 0.1889], ["C", "2i", 0.2122, 0.9142, 0.8337], ["C", "2i", 0.2132, 0.0524, 0.8115], ["C", "2i", 0.2543, 0.5645, 0.5382], ["C", "2i", 0.2966, 0.7269, 0.8991], ["C", "2i", 0.3106, 0.4353, 0.5247], ["C", "2i", 0.3627, 0.8497, 0.8897], ["C", "2i", 0.3922, 0.62, 0.9555], ["C", "2i", 0.44, 0.3846, 0.6378], ["C", "2i", 0.4474, 0.148, 0.3605], ["O", "2i", 0.1593, 0.3851, 0.0023], ["O", "2i", 0.172, 0.0747, 0.5176], ["O", "2i", 0.1794, 0.8692, 0.1383], ["O", "2i", 0.2315, 0.2353, 0.1295], ["O", "2i", 0.4053, 0.8715, 0.5886], ["N", "2i", 0.0603, 0.8337, 0.8078], ["N", "2i", 0.114, 0.7207, 0.8488], ["N", "2i", 0.1309, 0.4427, 0.3183], ["N", "2i", 0.233, 0.3607, 0.3899], ["H", "2i", 0.0429, 0.5335, 0.8739], ["H", "2i", 0.0692, 0.7656, 0.4408], ["H", "2i", 0.085, 0.7045, 0.2749], ["H", "2i", 0.1039, 0.3566, 0.6988], ["H", "2i", 0.0986, 0.0576, 0.7189], ["H", "2i", 0.2098, 0.1277, 0.9031], ["H", "2i", 0.2958, 0.6472, 0.6334], ["H", "2i", 0.3367, 0.0808, 0.7978], ["H", "2i", 0.3387, 0.5185, 0.8823], ["H", "2i", 0.3712, 0.3157, 0.6739], ["H", "2i", 0.3763, 0.6156, 0.0526], ["H", "2i", 0.5032, 0.8865, 0.9182], ["H", "2i", 0.4651, 0.6706, 0.3984], ["H", "2i", 0.4641, 0.3586, 0.023], ["H", "2i", 0.5172, 0.4709, 0.7279]], "relaxed_in": "r²SCAN+rVV10", "starting_structure": "a measured one from the Crystallography Open Database"}, "ground_state": {"method": "r²SCAN+rVV10", "program": "dft", "energy_above_hull_meV_per_atom": 241, "band_gap_eV": 3.45, "magnetic_order": "none"}, "notes_on_the_results": {"notes": ["Spin–orbit coupling doesn't change the gap in r²SCAN on this structure, and so is taken not to change HSE06's."]}, "run_times": {"this_property": ["HSE06 single point with band energies (80 atoms, 8 k-points, bands at 5 k-points): 28 s on 32 vCPUs (AMD EPYC).", "r²SCAN single point, 2 runs (80 atoms): 6 s (18 k-points) and 19 s (60 k-points) on 16 vCPUs (AMD EPYC).", "r²SCAN single point with band energies, 3 runs (80 atoms, 18 k-points): from 21 s (bands at 45 k-points) to 27 s (bands at 60 k-points) on 16 vCPUs (AMD EPYC), summing to 71 s.", "r²SCAN+SOC single point with band energies (80 atoms, 18 k-points, with a search for the band edges over many further k-points): 30 s on 16 vCPUs (AMD EPYC).", "Together these used 49 vCPU-minutes.", "Of these, the runs added for a study of the band edges with spin–orbit coupling (methods run: r²SCAN, r²SCAN+SOC) used 34 vCPU-minutes.", "A calculation may also rest on runs that weren't added for it."]}}